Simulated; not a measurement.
{"material": "amorphous SiO₂/largely crystalline HfO₂ with an oxide layer of 50% Be and 50% Nb", "family": "dipole layers between amorphous silica and largely crystalline hafnia", "design": {"dopant": "Nb", "codopant": "Be", "share": 50}, "added_cations_1e14_per_cm2": {"Be": 3.63, "Nb": 3.63}, "method": "Learned potentials made this structure. NEP89 quenched the two films, and PET-MAD relaxed them, and then, with every mass set to 25 u, melted the middle of the stack at 5000 K, held it at 3200 K for 4.5 ps, cooled it to 1400 K in 9 ps and then to 100 K, and relaxed it. r²SCAN at 500 eV (PAW, Γ point, dipole correction) then relaxed it for up to 12 steps, towards 0.12 eV/Å. Atoms tagged 0 stayed where the potentials put them, and those tagged 2 moved as one body. The undoped stacks' and crystalline oxides' values were calculated beforehand in the DFT code, with the same PAW files. A threshold shift is the vacuum step of a blank, which is the same stack with a layer of HfO₂, less this stack's.", "check_against_measurements": "This method missed its check: for six elements, differences between mean shifts were 0.32 V off, where 0.25 was allowed and predicting no change gives 0.44. That supports a large change's direction, and not its size. The other quantities are unchecked. No measured shift was compared for Be. No measured shift was compared for Nb.", "limits": "There is no silicon channel, gate metal or fixed charge, and the layer was put at the interface by hand. The potentials have no explicit long-range electrostatics. PET-MAD's energies favour large dipoles more than r²SCAN's do, so it probably exaggerates differences between layers. The slab's free faces can set its gap. The melt's height is fixed by an assumed volume for each oxide, which the added thickness mostly repeats.", "note": "This is one small glass. Its step scatters from glass to glass by 0.6 to 1.2 V, depending on the layer, so only the mean of many is a prediction. A state's shares are as the DFT code divides it among the atoms, and another division would give other shares.", "zero_of_the_shifts": "The blank only adds HfO₂ to HfO₂, which should shift nothing, yet its vacuum step lies 0.26 ± 0.05 V from that of the stack with no layer, for an unknown cause. So the zero of these shifts is unsure by about that much, and those from the blank were mostly more negative than the measured ones. This layer's mean shift is negative from the blank and positive from the stack with no layer, so the calculation doesn't show which way it moves a threshold.", "threshold_shift_of_all_cells_V": {"mean": -0.103, "standard_error": 0.074, "cells": 126, "mean_from_the_stack_with_no_layer": 0.166}, "r2SCAN": {"vacuum_step_hafnia_less_silica_eV": -1.363, "slab_gap_eV": 3.437, "highest_filled_state_shares": {"Si": 0.0, "O": 0.95, "Hf": 0.05, "Be": 0.0, "Nb": 0.0}, "lowest_empty_state_shares": {"Si": 0.0, "O": 0.3, "Hf": 0.06, "Be": 0.0, "Nb": 0.64}, "threshold_shift_V": -0.569, "largest_force_left_eV_per_angstrom": 0.106, "dopants": {"Be": {"effective_coordination_number": 3.33, "oxygen_bond_angstrom": 1.59, "share_of_its_oxygens_on_Si": 0.5, "share_of_its_oxygens_on_Hf": 0.67}, "Nb": {"effective_coordination_number": 5.26, "oxygen_bond_angstrom": 1.956, "share_of_its_oxygens_on_Si": 0.11, "share_of_its_oxygens_on_Hf": 0.84}}, "Si_O_Si_bridges": 42, "oxygens_on_one_Si": 12, "O_O_bonds": 0}, "structure_from_the_learned_potentials": {"cell_angstrom": [10.5, 10.5, 29.0], "elements": "Si O O O O Si Si O O O Si O Si O O Si Si O Si Si O O O O O O O Si O O Si O O O O O O O Si O Si Si O O Si O Si O O O O Si O O O O Si O O O Si O O Si O O Si O O Si Si Si O Hf Hf O O O O O O O O Hf O Hf O O O O O Hf O Hf O Hf O O O O O Hf Hf O O Hf Hf O O O O O Hf Hf O O O O Hf Hf O O O O Hf Hf O O O O Hf Hf O O Hf Hf O Hf Hf O O O Hf O O O O O Be Be O Nb O Nb Be Be Nb O O O O Nb O O O O", "tags": "0000010110110111001010101011001011000011011001010110110111100001101001002212221211111122212121211221211122121112221111221221121112222221122122111111111111111111111111", "positions_angstrom": [[2.89, 8.423, 5.997], [7.888, 6.806, 6.345], [8.286, 2.009, 7.323], [9.665, 8.575, 5.849], [4.387, 8.602, 5.421], [9.309, 2.079, 12.585], [6.776, 9.222, 8.878], [4.149, 3.288, 10.0], [9.142, 4.417, 15.431], [8.072, 8.752, 8.014], [10.405, 8.615, 11.452], [0.076, 5.187, 10.795], [1.938, 3.24, 7.064], [7.337, 10.49, 9.742], [8.676, 6.133, 13.735], [9.462, 6.125, 10.052], [1.843, 8.073, 8.538], [3.144, 2.26, 6.584], [7.033, 7.83, 16.967], [1.388, 6.0, 6.538], [6.179, 2.015, 10.778], [4.971, 0.527, 5.831], [1.347, 8.312, 12.273], [1.742, 9.541, 5.639], [8.823, 3.592, 12.829], [8.966, 5.626, 8.533], [10.202, 7.598, 10.145], [8.321, 4.551, 14.035], [0.643, 9.047, 7.996], [0.4, 2.81, 6.759], [0.463, 1.054, 10.286], [2.182, 4.626, 6.301], [4.114, 8.255, 11.91], [1.336, 5.421, 13.314], [7.006, 9.18, 5.586], [5.868, 2.868, 6.276], [1.496, 6.551, 8.07], [10.315, 5.756, 6.241], [2.648, 7.826, 11.405], [6.082, 8.255, 10.003], [8.16, 8.385, 6.42], [6.934, 0.64, 11.185], [8.101, 1.07, 12.202], [10.125, 0.452, 6.369], [8.85, 5.644, 6.909], [2.056, 1.423, 10.2], [0.329, 9.528, 6.459], [2.378, 8.479, 9.968], [4.987, 1.571, 8.335], [10.317, 2.101, 11.338], [2.569, 6.224, 11.236], [9.874, 1.693, 7.341], [0.118, 10.092, 10.83], [6.013, 10.048, 11.953], [2.157, 7.042, 5.561], [6.581, 7.392, 12.379], [5.692, 8.5, 11.595], [2.089, 3.724, 11.394], [5.651, 7.33, 16.242], [5.635, 9.435, 7.751], [4.702, 1.822, 6.742], [6.578, 3.609, 8.637], [3.113, 8.473, 7.614], [1.416, 5.155, 11.719], [9.171, 8.421, 12.416], [1.97, 3.516, 8.648], [2.572, 2.97, 10.056], [10.328, 1.296, 8.825], [8.047, 4.34, 6.445], [5.513, 2.652, 9.446], [7.188, 3.207, 7.167], [5.518, 9.542, 6.138], [3.358, 2.143, 21.751], [10.357, 0.673, 23.144], [2.232, 8.837, 15.495], [6.853, 2.142, 21.756], [5.103, 4.63, 23.521], [5.108, 7.071, 23.572], [5.045, 3.519, 19.833], [5.109, 9.88, 23.517], [7.088, 3.727, 17.969], [0.534, 0.539, 17.709], [8.471, 8.765, 19.961], [3.226, 9.883, 19.334], [6.538, 1.371, 18.579], [10.352, 4.713, 19.421], [10.354, 4.67, 21.564], [10.352, 7.394, 21.759], [10.363, 9.922, 21.56], [1.611, 0.746, 19.849], [1.61, 9.877, 23.515], [6.912, 5.186, 19.484], [3.355, 4.671, 21.565], [3.475, 4.966, 19.445], [10.356, 2.145, 21.758], [5.074, 2.665, 17.848], [1.587, 5.917, 19.589], [3.356, 7.392, 21.761], [8.604, 4.63, 23.52], [8.823, 6.03, 19.861], [6.86, 7.39, 21.753], [1.297, 7.252, 18.084], [9.669, 6.345, 15.728], [1.577, 3.39, 19.945], [1.61, 1.818, 23.567], [3.358, 0.672, 23.142], [5.135, 4.047, 13.113], [8.602, 7.074, 23.579], [8.821, 1.54, 16.59], [5.076, 4.552, 16.843], [8.616, 3.487, 19.916], [3.362, 9.916, 21.561], [6.856, 5.924, 23.148], [8.604, 3.26, 22.046], [10.369, 2.981, 18.17], [3.349, 10.213, 14.664], [0.498, 9.916, 15.262], [3.078, 3.46, 17.994], [6.855, 0.675, 23.147], [8.605, 8.51, 22.044], [8.273, 7.674, 15.965], [1.603, 4.626, 23.52], [8.61, 9.883, 23.512], [5.66, 5.004, 11.549], [3.508, 1.611, 14.871], [1.605, 8.508, 22.044], [1.617, 8.653, 19.838], [5.067, 9.221, 19.798], [10.342, 5.736, 17.624], [5.104, 1.823, 23.574], [5.105, 3.262, 22.046], [5.109, 8.508, 22.045], [1.6, 7.069, 23.573], [6.856, 9.92, 21.563], [10.351, 5.922, 23.149], [6.906, 10.041, 19.389], [0.878, 7.331, 15.976], [1.606, 3.26, 22.044], [3.353, 5.922, 23.151], [3.119, 7.157, 14.795], [8.604, 1.823, 23.573], [6.857, 4.668, 21.565], [10.368, 9.942, 19.403], [10.053, 8.245, 18.321], [6.888, 9.306, 17.563], [10.015, 1.603, 13.975], [2.625, 8.891, 17.473], [6.739, 4.242, 14.198], [6.691, 6.064, 11.419], [8.755, 7.418, 19.063], [7.395, 6.862, 18.227], [1.707, 2.088, 18.464], [3.846, 4.946, 14.406], [8.369, 2.308, 18.266], [8.256, 7.197, 12.569], [2.595, 5.882, 14.031], [0.034, 1.1, 15.739], [4.983, 1.932, 16.023], [1.714, 2.017, 15.923], [8.772, 0.747, 19.386], [8.175, 6.173, 11.029], [4.328, 6.008, 16.106], [5.111, 6.059, 19.56], [3.112, 6.183, 17.524], [3.579, 1.074, 18.319], [4.176, 2.336, 13.203]]}, "structure_after_r2SCAN": {"cell_angstrom": [10.5, 10.5, 29.0], "elements": "Si O O O O Si Si O O O Si O Si O O Si Si O Si Si O O O O O O O Si O O Si O O O O O O O Si O Si Si O O Si O Si O O O O Si O O O O Si O O O Si O O Si O O Si O O Si Si Si O Hf Hf O O O O O O O O Hf O Hf O O O O O Hf O Hf O Hf O O O O O Hf Hf O O Hf Hf O O O O O Hf Hf O O O O Hf Hf O O O O Hf Hf O O O O Hf Hf O O Hf Hf O Hf Hf O O O Hf O O O O O Be Be O Nb O Nb Be Be Nb O O O O Nb O O O O", "tags": "0000010110110111001010101011001011000011011001010110110111100001101001002212221211111122212121211221211122121112221111221221121112222221122122111111111111111111111111", "positions_angstrom": [[2.89, 8.423, 5.997], [7.888, 6.806, 6.345], [8.286, 2.009, 7.323], [9.665, 8.575, 5.849], [4.387, 8.602, 5.421], [9.217, 2.068, 12.442], [6.776, 9.222, 8.878], [4.13, 3.217, 10.071], [8.736, 4.214, 15.165], [8.072, 8.752, 8.014], [10.343, 8.606, 11.475], [-0.031, 5.124, 10.712], [1.938, 3.24, 7.064], [7.3, 10.507, 9.716], [8.422, 5.954, 13.468], [9.402, 6.144, 10.023], [1.843, 8.073, 8.538], [3.144, 2.26, 6.584], [6.813, 7.608, 16.584], [1.388, 6.0, 6.538], [6.179, 2.036, 10.795], [4.971, 0.527, 5.831], [1.284, 8.338, 12.332], [1.742, 9.541, 5.639], [8.52, 3.499, 12.542], [8.966, 5.626, 8.533], [10.2, 7.582, 10.17], [7.958, 4.402, 13.763], [0.643, 9.047, 7.996], [0.4, 2.81, 6.759], [0.441, 1.025, 10.274], [2.182, 4.626, 6.301], [4.05, 8.245, 11.896], [0.982, 5.263, 13.292], [7.006, 9.18, 5.586], [5.868, 2.868, 6.276], [1.496, 6.551, 8.07], [10.315, 5.756, 6.241], [2.576, 7.8, 11.472], [6.044, 8.262, 9.982], [8.16, 8.385, 6.42], [6.89, 0.616, 11.166], [8.118, 0.922, 12.136], [10.125, 0.452, 6.369], [8.85, 5.644, 6.909], [2.039, 1.38, 10.199], [0.329, 9.528, 6.459], [2.331, 8.38, 10.003], [4.987, 1.571, 8.335], [10.273, 2.126, 11.24], [2.439, 6.188, 11.454], [9.874, 1.693, 7.341], [0.084, 10.078, 10.849], [5.922, 10.056, 11.909], [2.157, 7.042, 5.561], [6.486, 7.382, 12.322], [5.613, 8.505, 11.565], [2.045, 3.727, 11.357], [5.441, 7.132, 15.829], [5.635, 9.435, 7.751], [4.702, 1.822, 6.742], [6.578, 3.609, 8.637], [3.113, 8.473, 7.614], [1.228, 5.078, 11.706], [9.103, 8.353, 12.413], [1.97, 3.516, 8.648], [2.537, 2.925, 10.048], [10.328, 1.296, 8.825], [8.047, 4.34, 6.445], [5.515, 2.654, 9.444], [7.188, 3.207, 7.167], [5.518, 9.542, 6.138], [3.063, 1.901, 21.358], [10.062, 0.431, 22.751], [1.929, 8.692, 15.1], [6.558, 1.9, 21.363], [4.808, 4.388, 23.128], [4.814, 6.829, 23.179], [4.784, 3.312, 19.456], [4.814, 9.638, 23.124], [6.809, 3.475, 17.593], [0.223, 0.258, 17.382], [8.168, 8.506, 19.576], [2.942, 9.651, 18.934], [6.242, 1.137, 18.233], [10.08, 4.47, 19.012], [10.06, 4.428, 21.171], [10.057, 7.152, 21.366], [10.068, 9.68, 21.167], [1.334, 0.502, 19.473], [1.315, 9.635, 23.122], [6.612, 4.947, 19.097], [3.06, 4.429, 21.173], [3.197, 4.764, 19.062], [10.061, 1.903, 21.365], [4.801, 2.448, 17.487], [1.308, 5.68, 19.214], [3.061, 7.15, 21.368], [8.309, 4.388, 23.127], [8.545, 5.77, 19.458], [6.565, 7.148, 21.36], [1.047, 7.036, 17.708], [9.474, 6.107, 15.352], [1.28, 3.147, 19.55], [1.315, 1.576, 23.175], [3.064, 0.43, 22.75], [4.823, 3.937, 12.64], [8.307, 6.832, 23.186], [8.496, 1.268, 16.228], [4.824, 4.361, 16.504], [8.354, 3.226, 19.525], [3.067, 9.674, 21.168], [6.561, 5.682, 22.755], [8.309, 3.018, 21.653], [10.093, 2.727, 17.749], [3.083, 10.072, 14.322], [0.195, 9.799, 14.869], [2.822, 3.261, 17.643], [6.56, 0.433, 22.754], [8.31, 8.268, 21.651], [8.09, 7.442, 15.635], [1.308, 4.384, 23.127], [8.315, 9.641, 23.119], [5.53, 5.079, 11.247], [3.234, 1.461, 14.534], [1.31, 8.266, 21.651], [1.339, 8.414, 19.447], [4.774, 8.982, 19.406], [10.137, 5.488, 17.23], [4.809, 1.581, 23.181], [4.81, 3.02, 21.653], [4.814, 8.266, 21.652], [1.305, 6.827, 23.181], [6.561, 9.678, 21.17], [10.056, 5.68, 22.756], [6.609, 9.796, 19.0], [0.63, 7.177, 15.625], [1.312, 3.018, 21.651], [3.058, 5.68, 22.758], [2.903, 7.026, 14.485], [8.309, 1.581, 23.18], [6.562, 4.426, 21.172], [10.065, 9.677, 19.034], [9.772, 7.976, 17.967], [6.657, 9.088, 17.174], [9.984, 1.723, 13.812], [2.341, 8.72, 17.082], [6.365, 4.119, 13.817], [6.574, 6.116, 11.262], [8.467, 7.164, 18.683], [7.103, 6.629, 17.851], [1.455, 1.851, 18.095], [3.596, 4.793, 14.042], [8.068, 2.046, 17.907], [8.126, 7.154, 12.442], [2.356, 5.758, 13.791], [-0.223, 0.933, 15.517], [4.717, 1.702, 15.677], [1.511, 1.792, 15.788], [8.472, 0.488, 19.02], [8.072, 6.251, 10.911], [4.109, 5.824, 15.754], [4.837, 5.847, 19.197], [2.878, 6.003, 17.167], [3.31, 0.869, 17.98], [3.927, 2.182, 12.874]]}, "run_times": ["melt and quench of 2 cells with the learned potential PET-MAD, 64 runs (166 atoms): 3,505 to 8,430 s each on 4 vCPUs (AMD EPYC).", "r²SCAN relaxation, 128 runs (166 atoms): 115 to 928 s each on 16 vCPUs (AMD EPYC, Intel Xeon).", "HSE06 single point, 4 runs (166 atoms): 408 to 660 s each on 16 vCPUs (AMD EPYC, Intel Xeon)."]}